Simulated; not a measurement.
{"property": "XPS core-level shifts at a defect", "host": "wurtzite AlN", "formula": "AlN", "space_group": "P6_3mc", "defect": "Mg on a site of Al next to O on a site of N", "symbol": "Mg_Al–O_N(0)", "charge": 0, "series": ["Core-level shifts of Mg in wurtzite AlN", "Core-level shifts of O in wurtzite AlN", "Core-level shifts of the host's atoms around a guest on a site of Al next to O on a site of N in wurtzite AlN"], "method": "Every value is calculated by DFT, and not measured, in the plane-wave PAW program VASP 6.6.1. The cell has 160 sites, on a lattice from r²SCAN in our DFT code, with one mean-value k-point, a cutoff of 410 eV and the PAW files Al_GW, Mg_GW, N and O. The start is the lowest state of this charge in an earlier search of many sites, shapes and spins, in r²SCAN and HSE06. Its relaxation is in the meta-GGA r²SCAN, as a closed shell. That state's bonds, charges and core levels are used to choose at most three atoms, within 5.5 Å of the defect. On that structure, r²SCAN, the screened hybrid HSE06 and the GGA PBEsol give each one's binding energy as the difference of two total energies (ΔSCF), without and with a whole core hole. Its electron leaves the cell, the valence electrons relax, and the atoms and the other core electrons are held. The hole has no spin, and there is no spin–orbit coupling. Such an energy holds a constant of the PAW file, so only its shift is given, from a reference in the same supercell. Our own code aligns each cell with the perfect one by its far atoms' core levels, and takes out the potential of a charged defect's images, as Kumagai and Oba's point charges (Phys. Rev. B 89, 195205) in the crystal's calculated static permittivity. Bader charges are from critic2, with the smooth valence density summed in the whole density's basins, so they can differ from all-electron ones. The warm-ups start from neutral atoms' density, which in a charged cell draws a harmless warning from VASP's mixer (BRMIX).", "definitions": "A positive shift is to a higher binding energy. It's that between two peaks of one sample, with one Fermi level, in the limit of few defects. A defect that moves the Fermi level also moves all the peaks together, which isn't counted. A charged defect's own potential is counted, with no screening by free carriers or by a nearby defect of the other sign. The initial-state part is from the Kohn–Sham core level in the ground state, and the screening part is the rest, which is negative where the electrons screen the hole better than at the reference. The final state is the one that an SCF with a closed shell reached, and there are no satellites, widths or intensities. Few atoms lie beside a dilute defect, so a shift doesn't show that its peak could be seen. A small v is a vacancy.", "lab_check": "This method missed its lab check, whose mark was a mean miss of 25%. On 36 shifts of a host's atom with one or two known bonds changed, r²SCAN's mean miss was 0.63 eV, or 56% of the measured shifts' mean size (59% in HSE06 and 52% in PBEsol). Of the 34 that were measured at 0.3 eV or more, it gave 33 the right sign and 1 almost no shift, but it gave the smaller shift of Si–H in silicon the wrong sign. All are lines of O, C, Si, Ge or As, so no metal's line was checked, and none was measured at a lone defect in a bulk crystal. They are of the same bond at a surface, at an interface or in a film, where its strain, screening and charge differ. Our shift was too large in 13 of the 14 where our defect was charged (mostly O–H), and too small in 15 of the 22 where it was neutral. On 6 shifts between two forms of a guest, mostly in heavily doped or implanted samples, r²SCAN's mean miss was 2.55 eV (89%), with every sign right. Most of that miss is from two shifts in SiO₂ between forms of opposite charge, which it made about 2.5 times too large.", "known_error": "In our tests in r²SCAN, a cell about twice as large moved 35 shifts at 16 charged defects by a mean 0.02 eV (1.5% of their mean size) and at most 0.08, and 12 shifts at 6 neutral ones by a mean 0.04 eV (6%) and at most 0.15, at a deep defect in silicon. A cutoff of 600 eV with harder PAW files for the light elements moved 20 shifts by a mean 0.01 eV (0.7%). Like atoms' core levels in the perfect cells differ by up to 0.04 eV, and mostly by under 0.01, so a shift of under 0.1 eV means little. Searching 61 defects again, with three times the random moves, found a lower state at 7 of their 183 stable charges (4%).", "notes": ["In our test on one pair of gas molecules, the frozen core of this PAW file for Mg made the Mg 2p shift 13% larger than all-electron ΔSCF's in PySCF."], "lines": [{"line": "Mg 2p", "atom": "Mg1", "which": "the defect's own Mg", "neighbours_in_r²SCAN": "3 N at 2.00 to 2.03 Å and 1 O at 2.08 Å", "Bader_charge_in_r²SCAN_e": 1.62, "against": "the line of Mg_Al(-1) in the same crystal", "shift_eV": {"r²SCAN": 1.18, "HSE06": 1.2, "PBEsol": 1.13}, "agreement_between_methods": "The three methods agree on the sign. They span 0.07 eV, or 6% of their mean size.", "parts_in_r²SCAN_eV": {"initial_state": 1.1, "screening": 0.08}, "alignment_and_images_included_in_r²SCAN_eV": 0.41, "reference_sites_in_r²SCAN": [{"neighbours": "4 N at 2.02 to 2.05 Å", "Bader_charge_e": 1.61}]}, {"line": "O 1s", "atom": "O2", "which": "the defect's own O", "neighbours_in_r²SCAN": "3 Al at 1.89 to 1.91 Å and 1 Mg at 2.08 Å", "Bader_charge_in_r²SCAN_e": -1.72, "against": "the line of O_N(+1) in the same crystal", "shift_eV": {"r²SCAN": -0.84, "HSE06": -0.85, "PBEsol": -0.82}, "agreement_between_methods": "The three methods agree on the sign. They span 0.03 eV, or 4% of their mean size.", "parts_in_r²SCAN_eV": {"initial_state": -1.0, "screening": 0.16}, "alignment_and_images_included_in_r²SCAN_eV": -0.43, "reference_sites_in_r²SCAN": [{"neighbours": "4 Al at 1.95 to 1.98 Å", "Bader_charge_e": -1.74}]}, {"line": "N 1s", "atom": "N7", "which": "the N whose bonds the defect changes most, or one of several such, which is on or near a site of its own, 2.0 Å from the nearest part of the defect", "neighbours_in_r²SCAN": "3 Al at 1.84 to 1.85 Å and 1 Mg at 2.00 Å", "Bader_charge_in_r²SCAN_e": -2.37, "against": "the line of N in the perfect crystal", "shift_eV": {"r²SCAN": -0.68, "HSE06": -0.69, "PBEsol": -0.64}, "agreement_between_methods": "The three methods agree on the sign. They span 0.05 eV, or 7% of their mean size.", "parts_in_r²SCAN_eV": {"initial_state": -0.68, "screening": 0.0}, "alignment_and_images_included_in_r²SCAN_eV": -0.01, "reference_sites_in_r²SCAN": [{"neighbours": "4 Al at 1.89 to 1.90 Å", "Bader_charge_e": -2.4}]}], "structure_in_r²SCAN": {"shape": "One Mg lies on a 4-fold site of Al, with 3 N at 2.00 to 2.03 Å and 1 O at 2.08 Å. One O lies on a 4-fold site of N, with 3 Al at 1.89 to 1.91 Å and 1 Mg at 2.08 Å. Those two atoms are 2.08 Å apart.", "largest_force_eV_per_Å": 0.02, "triplet_above_the_closed_shell_at_this_structure_and_k_point_eV": 5.54, "nearest_and_most_shifted_atoms": {"columns": "atom, x, y and z (Å from the defect's middle), Bader charge (e), and initial-state shift (eV; Al 2p, Mg 2p, N 1s and O 1s) from its own site in the perfect crystal, or for one of the defect's own atoms from its reference", "rows": ["Mg1 -0.855 0.495 0.322 +1.62 +1.10", "O2 0.856 -0.495 -0.321 -1.72 -1.00", "Al3 2.327 0.491 0.336 +2.41 +0.60", "Al4 0.741 -2.263 0.335 +2.41 +0.61", "Al5 0.739 -0.427 -2.225 +2.41 +0.58", "N6 -2.482 -0.487 -0.297 -2.37 -0.68", "N7 -0.821 2.396 -0.297 -2.37 -0.68", "N8 -0.817 0.472 2.347 -2.37 -0.55", "N9 2.282 0.477 -2.741 -2.40 +0.19", "N10 0.728 -2.217 -2.741 -2.40 +0.20", "N11 3.832 -0.424 -0.263 -2.40 +0.15", "N12 2.289 -3.110 -0.263 -2.40 +0.16", "N13 -0.822 0.476 -2.710 -2.40 +0.22", "N14 0.729 -2.196 2.211 -2.40 +0.20", "N15 2.266 0.467 2.212 -2.40 +0.19", "Al16 -2.406 -0.432 -2.148 +2.40 -0.17", "Al17 -3.941 0.466 0.328 +2.40 -0.23", "Al18 -2.375 3.184 0.329 +2.40 -0.24"]}, "references": {"Mg_Al(-1)": "One Mg lies on a 4-fold site of Al, with 4 N at 2.02 to 2.05 Å.", "O_N(+1)": "One O lies on a 4-fold site of N, with 4 Al at 1.95 to 1.98 Å."}, "primitive_cell_Å": ["3.1071 0.0000 0.0000", "-1.5536 2.6908 0.0000", "0.0000 0.0000 4.9789"], "supercell_matrix": [[-4, 0, 0], [1, -2, 2], [2, 5, 0]], "nearest_image_Å": 12.4}, "run_times": ["r²SCAN relaxation in VASP, with core levels and a triplet's single point, 3 runs (160 atoms): 474 to 552 s each on 16 vCPUs (AMD EPYC).", "r²SCAN relaxation of the perfect cell in VASP, with core levels (160 atoms): 205 s on 16 vCPUs (AMD EPYC).", "r²SCAN single point in VASP, and its Bader charges in critic2, 4 runs (160 atoms): 183 to 282 s each on 16 vCPUs (AMD EPYC, Intel Xeon).", "r²SCAN single points without a core hole and with each, in VASP, from a semilocal warm-up, 4 runs (160 atoms): 313 to 2,614 s each on 16 vCPUs (AMD EPYC, Intel Xeon).", "HSE06 single point without a core hole, in VASP, from a semilocal warm-up, 4 runs (160 atoms): 359 to 640 s each on 16 vCPUs (AMD EPYC, Intel Xeon).", "HSE06 single point with a core hole, in VASP, from a semilocal warm-up, 6 runs (160 atoms): 400 to 658 s each on 16 vCPUs (AMD EPYC, Intel Xeon).", "PBEsol single points without a core hole and with each, in VASP, from a semilocal warm-up, 4 runs (160 atoms): 100 to 423 s each on 16 vCPUs (AMD EPYC, Intel Xeon).", "PBEsol single point without a core hole, in VASP, from a semilocal warm-up (160 atoms): 59 s on 16 vCPUs (Intel Xeon)."]}